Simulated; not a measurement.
{"formula": "ZrTiNi2", "space_group": "R-3m", "property": "Bader charges", "method": {"name": "r²SCAN, with Bader's analysis of the density", "program": "our DFT code", "known_error": "In our tests on over 100 crystals, our DFT code's and VASP's mean charges of an element differed by 0.01 e in the median, and by about 0.3 e at most, in perchlorates, where our DFT code's match a calculation with all the electrons."}, "notes": ["A Bader charge is not an oxidation state: in a salt it's usually smaller, and in an alloy it also counts how the atoms share the space.", "Our own script averages the atoms' charges, and gives any maximum of the density on a bond between two like atoms of a non-metal or metalloid to those atoms.", "Electrons between the atoms, as in an electride, count as an atom's unless the density has a maximum there."], "values": {"mean_charges_e": {"Zr": 1.52, "Ti": 1.26, "Ni": -1.39}, "mean_basin_volumes_Å3": {"Zr": 14.6, "Ti": 10.8, "Ni": 18.0}}, "structure": {"cell": {"a": 4.151, "c": 12.334}, "sites": [["Zr", "3a", 0, 0, 0], ["Ti", "3b", 0, 0, 0.5], ["Ni", "6c", 0, 0, 0.2145]], "relaxed_in": "r²SCAN", "starting_structure": "a calculated one from the Alexandria database"}, "ground_state": {"method": "r²SCAN", "program": "our DFT code", "energy_above_hull_meV_per_atom": 57, "magnetic_order": "none"}, "notes_on_the_results": {"notes": ["The remaining notes are on the crystal's structure and ground state.", "Another structure of this formula, one from Alexandria in space group P2_1/m, lies 51 meV per atom below the crystal."]}, "run_times": {"this_property": ["Our DFT code, r²SCAN single point with Bader charges (4 atoms, 3,584 k-points): 58 s on 4 vCPUs (Intel Xeon)."]}}